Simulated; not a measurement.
{"material": "amorphous Hf₆₀Cu₄₀", "nominal_atomic_percent": {"Cu": 40.0, "Hf": 60.0}, "how_its_cells_were_made": "The learned potential PET-MAD-S 1.6 cooled 6 melts of about 100 atoms (starting temperature 2100 to 2500 K) at 16 to 20 K/ps, with its pressure corrected to DFT's, to 45% of their starting temperature, and then to 300 K in a few ps. VASP, in r²SCAN at one k-point, without spin, then relaxed each glass's atoms and volume at 0 K. So fast a quench leaves more disorder than a real glass has, and the composition may really crystallise or unmix.", "cell": "Number 5 of 6. One cell's values scatter about the glass's.", "atoms_in_the_cell": {"Cu": 40, "Hf": 60}, "structure": {"method": "A learned potential's quench, relaxed in r²SCAN by VASP.", "cubic_cell_side_angstrom": 12.146, "positions_angstrom": {"Cu": [[12.0, 2.74, 11.5], [10.58, 3.67, 2.83], [8.12, 0.47, 10.12], [12.12, 3.92, 4.72], [2.66, 6.27, 4.46], [6.07, 6.27, 1.45], [1.65, 10.02, 10.81], [3.41, 2.19, 9.57], [7.22, 10.98, 6.7], [0.53, 6.59, 5.53], [1.85, 9.89, 0.99], [3.61, 8.73, 5.01], [6.33, 2.07, 2.11], [1.07, 0.11, 9.55], [8.76, 2.04, 2.54], [9.85, 6.1, 2.85], [5.67, 7.85, 5.97], [4.75, 7.48, 3.31], [1.15, 7.9, 9.39], [3.86, 8.14, 0.9], [5.24, 0.05, 5.67], [11.85, 10.94, 0.07], [0.81, 2.0, 6.1], [2.61, 11.88, 2.25], [2.35, 3.95, 3.68], [0.45, 11.69, 5.42], [1.11, 9.21, 5.44], [5.49, 3.91, 0.52], [11.6, 10.14, 9.77], [7.36, 6.08, 6.27], [9.57, 11.88, 2.72], [0.3, 5.03, 10.61], [5.07, 0.03, 3.02], [6.66, 8.96, 8.16], [6.38, 2.31, 6.15], [5.51, 4.18, 3.06], [5.15, 3.97, 10.17], [4.03, 9.84, 2.69], [7.15, 2.58, 9.7], [0.89, 3.41, 1.55]], "Hf": [[11.55, 8.39, 1.18], [12.13, 5.78, 8.14], [0.33, 5.73, 2.71], [1.69, 6.96, 11.98], [9.02, 6.62, 8.6], [4.73, 6.26, 11.39], [1.21, 1.58, 3.58], [4.16, 2.25, 4.76], [2.76, 5.43, 9.29], [1.91, 8.2, 2.92], [4.97, 5.34, 5.3], [7.88, 4.41, 1.87], [7.11, 8.14, 10.55], [11.1, 8.2, 4.13], [10.9, 7.64, 10.59], [4.52, 10.16, 7.29], [7.64, 5.04, 10.92], [9.08, 10.34, 8.66], [8.77, 1.13, 7.4], [2.09, 4.3, 6.41], [4.3, 10.89, 0.35], [3.61, 11.64, 9.75], [7.39, 6.93, 3.74], [8.44, 2.28, 11.98], [5.67, 6.49, 8.42], [11.06, 1.31, 1.35], [4.64, 3.52, 7.71], [10.69, 0.52, 10.49], [8.8, 7.23, 0.74], [10.76, 3.33, 6.93], [7.78, 4.07, 7.73], [8.03, 3.69, 4.74], [6.35, 10.85, 10.3], [0.05, 10.88, 2.86], [3.86, 8.6, 9.88], [3.67, 2.21, 1.82], [9.98, 10.81, 5.55], [7.2, 11.87, 1.33], [8.41, 8.5, 6.16], [2.55, 3.7, 11.68], [10.03, 5.9, 5.63], [2.83, 0.84, 7.21], [6.16, 9.91, 4.31], [2.92, 11.23, 4.75], [11.16, 8.48, 7.39], [5.85, 0.75, 8.23], [1.75, 0.69, 12.07], [11.51, 0.26, 7.62], [2.81, 7.34, 7.03], [6.45, 8.91, 1.35], [10.5, 4.79, 0.25], [8.84, 9.48, 2.85], [3.46, 5.48, 1.91], [9.99, 3.5, 9.67], [10.51, 1.42, 4.62], [1.62, 10.09, 7.95], [5.25, 1.46, 11.45], [7.51, 0.58, 4.4], [0.9, 2.79, 9.02], [9.17, 10.11, 11.95]]}}, "density": {"method": "The volume that VASP's r²SCAN gave after the learned potential's quench.", "known_error": "Against 31 measured amorphous metals it was 3% high on average, and its root-mean-square error in a change was 9%.", "g_per_cm3": 12.3}, "resistivity": {"method": "Calculated by the Kubo–Greenwood formula, in r²SCAN without spin, by our plane-wave PAW DFT code, at 500 eV on a shifted 3×3×3 mesh. The formula's delta function is broadened to a half-width of 0.1 eV at 1/e of its height. The conductivity is averaged over the axes. The structure is VASP's relaxed one, with no thermal motion, so the temperature enters only by the Fermi function. Spin–orbit coupling, localisation beyond the cell, and a real sample's impurities, voids and surfaces are left out.", "known_error": "It narrowly missed our bar on 93 measured amorphous metals with under 40% of Mn, Fe and Co. It was about 10% low on average, and the root-mean-square error of the logarithm was 26% (32% among films), against 53% for one constant. By a split made afterwards, the 71 that are based on transition metals give 21% against 28%, with 83% of clearly different pairs in the right order, where our bar is 85%. All ten that measure over 300 µΩ cm came out at 0.4 to 0.7 of that. Only one of the 93 held nitrogen, and none was a boride or phosphide of an early transition metal.", "at_300_k_microohm_cm": 178.0, "at_other_broadenings_microohm_cm": {"0.05 eV": 182.0, "0.2 eV": 176.0, "0.4 eV": 172.0}, "notes_on_the_results": {"cautions": ["Among the checked alloys that were calculated at 100 to 200 µΩ cm, one constant did as well as this method (22%), so a small difference from another such alloy may not be real."]}}, "density_of_states": {"method": "Our sums over the same levels, in r²SCAN without spin, by our plane-wave PAW DFT code, each broadened by exp(−x²/s²) with s = 0.15 eV, and counting both spins.", "known_error": "It wasn't checked against measurements. A measured Sommerfeld coefficient is larger than the bare one, by the electrons' coupling to vibrations and spins.", "at_the_fermi_level_per_ev_and_atom": 0.81}, "run_times": ["r²SCAN ground state and Kubo–Greenwood sums in our DFT code (100 atoms): 631 s on 16 vCPUs (AMD EPYC)."]}